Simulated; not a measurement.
{"formula": "Eu4OCl6", "space_group": "P6_3mc", "property": "magnetic ordering temperature, exchange couplings and magnons", "method": {"name": "r²SCAN+U (U = 5.4 eV on Eu) linear response, with a classical Monte Carlo", "program": "The DFT code and UppASD 6.0.2", "known_error": "It gave 0.5 to 2.9 times the measured one, and came within a quarter for none."}, "notes": ["The spins are turned slightly, with all the electrons free to relax, and the energy is mapped on E = −Σ J e·e over pairs of unit vectors, so a positive J favours parallel spins.", "The magnons are from linear spin-wave theory without anisotropy.", "The Curie–Weiss temperature is much rougher than an ordering temperature, and can have the wrong sign where couplings compete.", "A coupling's neighbours are the number of such pairs that an atom of its first site has, on average.", "With the same couplings, quantum spins S would have mean-field and Curie–Weiss temperatures (S + 1)/S times as large as these classical ones.", "The model leaves out the spins' dipolar energy, which matters where they order at a few kelvin.", "With a U the couplings and magnons may still be too strong. Classical spins order too low, which can hide that in the temperature.", "An element's sites are numbered as they come in the structure.", "The remaining notes are on the crystal's structure and ground state.", "r²SCAN can make the volume of a compound of divalent Eu 5% too small.", "r²SCAN puts europium's filled 4f states too high, so the real gap may be much wider than r²SCAN's.", "r²SCAN+rVV10 can choose the wrong magnetic order, or give one to a crystal that really has none."], "values": {"curie_temperature_K": 7.1, "mean_field_temperature_K": 13, "curie_weiss_temperature_K": 13, "model_keeps_the_order": true, "magnon_bandwidth_meV": 1.6, "spin_wave_stiffness_meV_Å2": 1.9, "exchange_stiffness_pJ_per_m": 0.08, "mean_spins_with_what_they_induce_μB": {"Eu1": 7.0, "Eu2": 7.0}, "chief_couplings": [{"pair": "Eu1–Eu2", "distance_Å": 3.78, "neighbours": 3, "J_meV": 1.08}, {"pair": "Eu1–Eu2", "distance_Å": 4.72, "neighbours": 6, "J_meV": 0.04}, {"pair": "Eu2–Eu2", "distance_Å": 3.85, "neighbours": 2, "J_meV": 0.57}, {"pair": "Eu2–Eu2", "distance_Å": 4.75, "neighbours": 4, "J_meV": 0.11}, {"pair": "Eu2–Eu2", "distance_Å": 6.11, "neighbours": 4, "J_meV": 0.04}, {"pair": "Eu1–Eu1", "distance_Å": 6.45, "neighbours": 6, "J_meV": 0.08}]}, "structure": {"cell": {"a": 9.348, "c": 7.056}, "sites": [["Eu", "2b", "1/3", "2/3", 0], ["Eu", "6c", 0.1962, 0.8038, 0.434], ["O", "2b", "1/3", "2/3", 0.329], ["Cl", "6c", 0.1408, 0.8592, 0.0399], ["Cl", "6c", 0.4678, 0.5322, 0.7205]], "relaxed_in": "r²SCAN+rVV10", "starting_structure": "a measured one from the Crystallography Open Database"}, "ground_state": {"method": "r²SCAN+rVV10", "program": "dft", "energy_above_hull_meV_per_atom": 0, "magnetic_order": "ferromagnetic"}, "notes_on_the_results": {"notes": ["Europium's couplings are weak, so they can be sensitive to the PAW data, to the U, and to the orbitals on which that acts, which here are orthogonalised pseudo-atomic ones.", "In this calculation it is an insulator.", "All of one atom's couplings add up to: Eu1 +4.02, Eu2 +3.13 meV. The model fades them out between 7 and 14 Å, and each sum is of the faded ones, though the chief couplings are given whole.", "In the model this order is stable against every small turn, so no spiral, canting or other order lies lower.", "The response is on a k-mesh of 36 points, with a smearing of 0.05 eV."]}, "run_times": {"this_property": ["r²SCAN+U single point (22 atoms, 36 k-points, spin-polarised, light settings): 54 s on 4 vCPUs (AMD EPYC).", "r²SCAN+U single point with exchange couplings (22 atoms, 36 k-points, spin-polarised): 13 min on 16 vCPUs (Intel Xeon).", "UppASD, classical Heisenberg Monte Carlo temperature scan with the model's ground state and spin waves (8 spins and 650 couplings per cell, supercells of some thousands of spins): 2.9 min on 2 vCPUs (AMD EPYC).", "Together these used 3.6 vCPU-hours."]}}